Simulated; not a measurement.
{"formula": "Na3Pu2HfSe6", "space_group": "C2/m", "property": "Bader charges", "method": {"name": "r²SCAN+rVV10, with Bader's analysis of the density", "program": "our DFT code", "known_error": "In our tests on over 100 crystals, our DFT code's and VASP's mean charges of an element differed by 0.01 e in the median, and by about 0.3 e at most, in perchlorates, where our DFT code's match a calculation with all the electrons."}, "notes": ["A Bader charge is not an oxidation state: in a salt it's usually smaller, and in an alloy it also counts how the atoms share the space.", "Our own script averages the atoms' charges, and gives any maximum of the density on a bond between two like atoms of a non-metal or metalloid to those atoms.", "Electrons between the atoms, as in an electride, count as an atom's unless the density has a maximum there.", "The values leave out spin–orbit coupling.", "The remaining notes are on the crystal's structure and ground state.", "A partly filled 5f shell has several states in r²SCAN, and a calculation can end in one that is up to 0.1 eV per atom above the lowest, with another gap and another ranking of the magnetic orders. In our tests, r²SCAN's volumes for metals with moments on plutonium ran from 6% too small to 10% too large.", "The ground state's moments on plutonium are the spins alone, without the orbital moments that spin–orbit coupling brings. The real moments on plutonium, and their order, may be quite different, and in many such metals they vanish.", "DFT can miss strong correlation in the 5f bands of plutonium, so the real states at the Fermi level may be quite different.", "r²SCAN+rVV10 can give a metal moments that are too large, or that the real one lacks, and can choose the wrong order."], "caution": "The crystal's structure or ground state is in some doubt; see the notes after the results.", "structure": {"cell": {"a": 7.088, "b": 12.408, "c": 7.244, "beta": 109.41}, "sites": [["Na", "2a", 0, 0, 0], ["Na", "4g", 0, 0.3292, 0], ["Pu", "4h", 0, 0.1658, 0.5], ["Hf", "2d", 0, 0.5, 0.5], ["Se", "4i", 0.2671, 0, 0.732], ["Se", "8j", 0.2323, 0.3452, 0.7328]], "relaxed_in": "r²SCAN+rVV10", "starting_structure": "a calculated one from the Alexandria database"}, "values": {"mean_charges_e": {"Na": 0.86, "Pu": 1.61, "Hf": 2.07, "Se": -1.31}, "mean_basin_volumes_Å3": {"Na": 9.5, "Pu": 21.9, "Hf": 13.9, "Se": 35.7}}, "ground_state": {"method": "r²SCAN+rVV10", "program": "our DFT code", "energy_above_hull_meV_per_atom": 13, "magnetic_order": "ferromagnetic", "kind_of_order_is_decided_in_this_method": false}, "notes_on_the_results": {"notes": ["The remaining notes are on the crystal's structure and ground state.", "The magnetic order is undecided, since the lowest states are too close to rank with confidence."]}, "run_times": {"this_property": ["Our DFT code, r²SCAN+rVV10 single point with Bader charges (12 atoms, 320 k-points, spin-polarised): 3.2 min on 16 vCPUs (Intel Xeon)."]}}